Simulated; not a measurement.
{"material": "amorphous SiO₂/largely crystalline HfO₂ with an oxide layer of 50% Ce and 50% Ge", "family": "dipole layers between amorphous silica and largely crystalline hafnia", "design": {"dopant": "Ge", "codopant": "Ce", "share": 50}, "added_cations_1e14_per_cm2": {"Ce": 3.63, "Ge": 3.63}, "method": "Learned potentials made this structure. NEP89 quenched the two films, and PET-MAD relaxed them, and then, with every mass set to 25 u, melted the middle of the stack at 5000 K, held it at 3200 K for 4.5 ps, cooled it to 1400 K in 9 ps and then to 100 K, and relaxed it. r²SCAN at 500 eV (PAW, Γ point, dipole correction) then relaxed it for up to 12 steps, towards 0.12 eV/Å. Atoms tagged 0 stayed where the potentials put them, and those tagged 2 moved as one body. The undoped stacks' and crystalline oxides' values were calculated beforehand in the DFT code, with the same PAW files. A threshold shift is the vacuum step of a blank, which is the same stack with a layer of HfO₂, less this stack's.", "check_against_measurements": "This method missed its check: for six elements, differences between mean shifts were 0.32 V off, where 0.25 was allowed and predicting no change gives 0.44. That supports a large change's direction, and not its size. The other quantities are unchecked. No measured shift was compared for Ce. No measured shift was compared for Ge.", "limits": "There is no silicon channel, gate metal or fixed charge, and the layer was put at the interface by hand. The potentials have no explicit long-range electrostatics. PET-MAD's energies favour large dipoles more than r²SCAN's do, so it probably exaggerates differences between layers. The slab's free faces can set its gap. The melt's height is fixed by an assumed volume for each oxide, which the added thickness mostly repeats.", "note": "This is one small glass. Its step scatters from glass to glass by 0.6 to 1.2 V, depending on the layer, so only the mean of many is a prediction. A state's shares are as the DFT code divides it among the atoms, and another division would give other shares.", "zero_of_the_shifts": "The blank only adds HfO₂ to HfO₂, which should shift nothing, yet its vacuum step lies 0.26 ± 0.05 V from that of the stack with no layer, for an unknown cause. So the zero of these shifts is unsure by about that much, and those from the blank were mostly more negative than the measured ones.", "threshold_shift_of_all_cells_V": {"mean": -0.392, "standard_error": 0.061, "cells": 122, "mean_from_the_stack_with_no_layer": -0.126}, "r2SCAN": {"vacuum_step_hafnia_less_silica_eV": -1.375, "slab_gap_eV": 1.749, "highest_filled_state_shares": {"O": 0.95, "Si": 0.0, "Hf": 0.05, "Ge": 0.0, "Ce": 0.0}, "lowest_empty_state_shares": {"O": 0.03, "Si": 0.0, "Hf": 0.0, "Ge": 0.0, "Ce": 0.97}, "threshold_shift_V": -0.04, "largest_force_left_eV_per_angstrom": 0.109, "dopants": {"Ce": {"effective_coordination_number": 4.62, "oxygen_bond_angstrom": 2.213, "share_of_its_oxygens_on_Si": 0.26, "share_of_its_oxygens_on_Hf": 0.89}, "Ge": {"effective_coordination_number": 4.16, "oxygen_bond_angstrom": 1.766, "share_of_its_oxygens_on_Si": 0.41, "share_of_its_oxygens_on_Hf": 0.59}}, "Si_O_Si_bridges": 39, "oxygens_on_one_Si": 18, "O_O_bonds": 0}, "structure_from_the_learned_potentials": {"cell_angstrom": [10.5, 10.5, 29.0], "elements": "O O O O O Si Si O Si Si Si O Si Si O O O Si O Si Si O O Si Si Si O O O O O Si O O O O O O O O Si O O O Si O O O O O O O O Si O O O Si Si O Si Si Si O Si O Si O O O O O Hf O O O Hf O Hf O O O O O O O Hf O O O Hf Hf O O O O Hf O O O O O O Hf Hf O Hf O Hf O O Hf O O Hf Hf O O Hf O Hf O Hf O Hf O Hf O O Hf O Hf O O Hf O O O O O O O Hf Hf O Ge O Ce Ge O Ge Ce O O O O O O Ge O O O O Ce O O O Ce", "tags": "101011000000111100101101001100010011001110100001010111001011010010110110211222221212112212212221212111111112222111222112211211122212121221211211111111111111111111111111", "positions_angstrom": [[9.803, 7.513, 10.364], [6.463, 9.793, 5.094], [8.435, 6.086, 12.047], [7.145, 3.904, 5.475], [9.354, 9.437, 20.33], [9.317, 0.828, 8.853], [5.062, 9.721, 5.932], [4.737, 3.018, 6.018], [2.286, 0.317, 6.012], [1.471, 7.931, 7.281], [6.609, 5.971, 8.367], [3.157, 4.156, 7.748], [2.126, 5.399, 11.765], [9.715, 6.061, 11.088], [1.285, 8.188, 8.858], [2.326, 3.918, 12.37], [5.326, 6.929, 7.993], [5.747, 4.28, 6.21], [10.109, 0.975, 18.413], [3.699, 2.698, 7.208], [0.295, 8.731, 10.008], [9.385, 10.383, 13.423], [3.79, 0.089, 5.376], [2.548, 7.562, 16.595], [8.681, 3.822, 6.043], [6.807, 9.943, 8.361], [9.927, 10.044, 9.625], [3.907, 8.719, 11.166], [4.597, 8.189, 5.822], [6.177, 4.528, 7.761], [0.676, 4.201, 8.387], [3.77, 1.757, 9.828], [8.748, 3.639, 7.663], [8.982, 10.395, 5.155], [2.691, 9.068, 16.038], [6.74, 5.832, 9.974], [1.889, 9.407, 6.723], [8.011, 6.479, 7.646], [9.73, 2.224, 9.591], [7.681, 0.742, 8.832], [2.175, 4.188, 9.051], [4.516, 2.015, 8.427], [2.839, 6.414, 15.505], [9.978, 0.842, 7.371], [9.97, 1.032, 5.755], [5.452, 10.163, 7.471], [8.366, 7.775, 5.332], [2.535, 2.822, 9.879], [2.732, 6.909, 7.028], [1.282, 9.144, 11.243], [0.962, 0.732, 5.148], [8.276, 3.718, 14.101], [3.039, 0.323, 9.986], [2.759, 9.862, 11.276], [9.45, 2.54, 5.396], [2.49, 1.681, 6.885], [6.285, 7.511, 11.921], [7.912, 9.303, 5.673], [6.873, 6.046, 11.6], [6.423, 9.075, 9.65], [9.066, 6.73, 6.387], [6.028, 7.826, 15.661], [4.341, 6.862, 6.683], [4.889, 5.607, 5.778], [6.02, 1.412, 12.054], [9.337, 5.275, 5.705], [9.733, 3.723, 8.944], [4.946, 1.907, 10.928], [0.046, 7.358, 6.717], [2.406, 5.381, 10.136], [9.403, 4.822, 10.07], [7.828, 9.237, 7.307], [9.529, 9.432, 22.366], [7.716, 9.579, 18.48], [8.915, 4.106, 18.17], [0.142, 0.682, 22.086], [6.861, 7.681, 23.457], [5.709, 2.432, 23.896], [4.27, 2.43, 22.377], [2.901, 9.423, 23.839], [1.799, 9.456, 19.466], [0.457, 5.932, 23.902], [4.105, 5.927, 20.212], [5.71, 5.935, 23.896], [6.711, 3.79, 16.252], [8.975, 2.602, 20.294], [6.862, 4.182, 23.462], [2.9, 5.926, 23.85], [9.108, 5.764, 20.173], [0.143, 4.18, 22.09], [9.526, 2.432, 22.369], [5.375, 5.944, 18.515], [2.864, 0.68, 21.891], [5.39, 4.18, 22.08], [2.901, 2.422, 23.855], [7.64, 8.094, 15.431], [9.528, 5.932, 22.365], [3.097, 6.381, 12.63], [0.458, 2.429, 23.906], [1.009, 7.256, 17.024], [5.146, 1.722, 16.042], [2.325, 1.128, 17.843], [0.252, 2.996, 16.479], [3.903, 0.216, 16.519], [9.063, 1.832, 13.398], [4.172, 9.299, 20.285], [2.724, 7.803, 19.802], [5.391, 7.678, 22.071], [4.272, 5.928, 22.376], [2.867, 7.668, 21.89], [8.148, 2.436, 23.834], [9.62, 7.544, 15.852], [7.366, 1.63, 18.154], [3.787, 2.421, 20.273], [1.61, 7.677, 23.476], [1.608, 4.177, 23.482], [8.117, 4.182, 21.877], [1.622, 5.993, 19.631], [8.28, 7.849, 19.586], [8.117, 0.686, 21.877], [6.858, 0.682, 23.46], [6.489, 7.156, 19.508], [3.173, 0.463, 19.707], [8.148, 9.432, 23.827], [8.789, 3.637, 16.108], [1.269, 3.414, 18.93], [8.582, 0.681, 19.574], [2.865, 4.17, 21.898], [0.458, 9.43, 23.903], [4.274, 9.428, 22.368], [5.889, 6.656, 16.756], [1.61, 0.678, 23.478], [6.545, 4.263, 19.236], [0.145, 7.682, 22.082], [2.946, 4.203, 19.758], [5.71, 9.432, 23.89], [8.149, 5.936, 23.829], [9.588, 5.488, 15.966], [8.119, 7.68, 21.874], [0.546, 1.921, 13.512], [5.518, 9.347, 16.087], [5.388, 0.682, 22.075], [6.199, 3.751, 14.16], [5.684, 2.624, 17.726], [9.169, 7.24, 17.933], [8.198, 4.175, 19.874], [8.51, 1.606, 15.366], [0.103, 5.494, 18.163], [0.83, 2.058, 17.817], [9.762, 9.602, 16.12], [3.908, 6.128, 14.17], [7.805, 10.362, 16.453], [2.568, 1.062, 15.207], [2.725, 0.206, 12.647], [5.994, 10.299, 12.174], [5.204, 7.299, 14.348], [4.224, 4.146, 18.163], [5.371, 2.098, 13.402], [5.635, 8.908, 11.199], [3.513, 7.33, 17.942], [4.686, 0.743, 18.347], [0.572, 5.828, 11.923], [6.169, 4.947, 12.545], [2.778, 2.338, 13.624], [4.303, 4.442, 14.464], [7.549, 1.912, 12.024], [0.324, 7.972, 14.329], [0.757, 9.966, 14.209]]}, "structure_after_r2SCAN": {"cell_angstrom": [10.5, 10.5, 29.0], "elements": "O O O O O Si Si O Si Si Si O Si Si O O O Si O Si Si O O Si Si Si O O O O O Si O O O O O O O O Si O O O Si O O O O O O O O Si O O O Si Si O Si Si Si O Si O Si O O O O O Hf O O O Hf O Hf O O O O O O O Hf O O O Hf Hf O O O O Hf O O O O O O Hf Hf O Hf O Hf O O Hf O O Hf Hf O O Hf O Hf O Hf O Hf O Hf O O Hf O Hf O O Hf O O O O O O O Hf Hf O Ge O Ce Ge O Ge Ce O O O O O O Ge O O O O Ce O O O Ce", "tags": "101011000000111100101101001100010011001110100001010111001011010010110110211222221212112212212221212111111112222111222112211211122212121221211211111111111111111111111111", "positions_angstrom": [[9.766, 7.503, 10.376], [6.463, 9.793, 5.094], [8.366, 6.062, 12.042], [7.145, 3.904, 5.475], [8.868, 9.469, 20.276], [9.312, 0.827, 8.848], [5.062, 9.721, 5.932], [4.737, 3.018, 6.018], [2.286, 0.317, 6.012], [1.471, 7.931, 7.281], [6.609, 5.971, 8.367], [3.157, 4.156, 7.748], [2.04, 5.344, 11.733], [9.64, 6.038, 11.07], [1.261, 8.178, 8.861], [2.269, 3.872, 12.35], [5.326, 6.929, 7.993], [5.747, 4.28, 6.21], [9.584, 0.997, 18.301], [3.699, 2.698, 7.208], [0.26, 8.714, 10.002], [9.132, 10.435, 13.37], [3.79, 0.089, 5.376], [2.173, 7.495, 16.531], [8.681, 3.822, 6.043], [6.807, 9.943, 8.361], [9.899, 10.027, 9.612], [3.865, 8.769, 11.186], [4.597, 8.189, 5.822], [6.177, 4.528, 7.761], [0.676, 4.201, 8.387], [3.701, 1.721, 9.786], [8.748, 3.639, 7.663], [8.982, 10.395, 5.155], [2.345, 8.995, 15.986], [6.719, 5.867, 9.966], [1.889, 9.407, 6.723], [8.011, 6.479, 7.646], [9.737, 2.218, 9.591], [7.678, 0.752, 8.813], [2.168, 4.176, 9.036], [4.516, 2.015, 8.427], [2.517, 6.375, 15.427], [9.978, 0.842, 7.371], [9.97, 1.032, 5.755], [5.452, 10.163, 7.471], [8.366, 7.775, 5.332], [2.487, 2.797, 9.845], [2.732, 6.909, 7.028], [1.228, 9.142, 11.253], [0.962, 0.732, 5.148], [8.041, 3.733, 14.069], [2.943, 0.299, 9.924], [2.695, 9.891, 11.259], [9.45, 2.54, 5.396], [2.49, 1.681, 6.885], [6.262, 7.549, 11.937], [7.912, 9.303, 5.673], [6.806, 6.076, 11.583], [6.4, 9.118, 9.675], [9.066, 6.73, 6.387], [5.677, 7.905, 15.627], [4.341, 6.862, 6.683], [4.889, 5.607, 5.778], [5.901, 1.404, 12.053], [9.337, 5.275, 5.705], [9.731, 3.714, 8.937], [4.842, 1.834, 10.911], [0.046, 7.358, 6.717], [2.38, 5.362, 10.126], [9.336, 4.822, 10.029], [7.828, 9.237, 7.307], [9.025, 9.443, 22.311], [7.288, 9.564, 18.394], [8.472, 4.084, 18.13], [-0.362, 0.693, 22.032], [6.357, 7.693, 23.402], [5.205, 2.443, 23.841], [3.766, 2.441, 22.322], [2.397, 9.435, 23.784], [1.344, 9.456, 19.422], [-0.047, 5.944, 23.847], [3.65, 5.933, 20.16], [5.206, 5.946, 23.841], [6.339, 3.707, 16.16], [8.464, 2.6, 20.236], [6.357, 4.194, 23.407], [2.396, 5.938, 23.795], [8.626, 5.768, 20.114], [-0.361, 4.192, 22.035], [9.022, 2.444, 22.314], [4.904, 5.975, 18.446], [2.36, 0.692, 21.836], [4.886, 4.191, 22.025], [2.397, 2.434, 23.8], [7.3, 8.102, 15.419], [9.024, 5.944, 22.31], [2.95, 6.398, 12.566], [-0.046, 2.441, 23.851], [0.635, 7.191, 16.942], [4.392, 1.881, 15.944], [1.855, 1.094, 17.809], [-0.113, 3.007, 16.435], [3.464, 0.198, 16.479], [8.876, 1.894, 13.349], [3.711, 9.299, 20.218], [2.264, 7.808, 19.758], [4.887, 7.69, 22.016], [3.768, 5.939, 22.321], [2.363, 7.679, 21.836], [7.644, 2.447, 23.779], [9.292, 7.522, 15.796], [6.867, 1.598, 18.037], [3.329, 2.425, 20.218], [1.105, 7.689, 23.421], [1.104, 4.188, 23.427], [7.613, 4.193, 21.822], [1.165, 5.988, 19.611], [7.83, 7.87, 19.519], [7.613, 0.697, 21.822], [6.354, 0.694, 23.405], [6.048, 7.152, 19.434], [2.729, 0.467, 19.656], [7.644, 9.444, 23.772], [8.424, 3.613, 16.094], [0.814, 3.389, 18.917], [8.082, 0.695, 19.51], [2.361, 4.181, 21.843], [-0.046, 9.441, 23.848], [3.77, 9.44, 22.313], [5.459, 6.72, 16.696], [1.106, 0.689, 23.423], [6.072, 4.261, 19.143], [-0.359, 7.694, 22.027], [2.501, 4.202, 19.711], [5.206, 9.443, 23.835], [7.645, 5.947, 23.774], [9.17, 5.484, 15.962], [7.615, 7.691, 21.82], [0.352, 1.969, 13.387], [5.193, 9.437, 16.034], [4.884, 0.693, 22.02], [5.966, 3.8, 14.062], [5.199, 2.65, 17.611], [8.816, 7.27, 17.91], [7.717, 4.183, 19.805], [8.232, 1.603, 15.304], [-0.348, 5.496, 18.161], [0.384, 2.048, 17.789], [9.464, 9.563, 16.06], [3.664, 6.176, 14.14], [7.538, 10.359, 16.374], [2.033, 0.89, 15.16], [2.637, 0.289, 12.598], [5.927, 10.3, 12.242], [4.887, 7.418, 14.283], [3.758, 4.162, 18.095], [5.235, 2.094, 13.387], [5.595, 8.938, 11.216], [3.09, 7.278, 17.909], [4.247, 0.743, 18.28], [0.482, 5.736, 11.898], [6.022, 4.985, 12.46], [2.548, 2.308, 13.701], [4.122, 4.517, 14.425], [7.406, 1.947, 11.955], [-0.008, 7.91, 14.264], [0.49, 9.903, 14.109]]}, "run_times": ["melt and quench of 2 cells with the learned potential PET-MAD, 64 runs (168 atoms): 2,917 to 5,629 s each on 4 vCPUs (AMD EPYC, Intel Xeon).", "r²SCAN relaxation, 128 runs (168 atoms): 474 to 12,619 s each on 16 vCPUs (AMD EPYC, Intel Xeon).", "HSE06 single point, 4 runs (168 atoms): 518 to 1,249 s each on 16 vCPUs (AMD EPYC, Intel Xeon)."]}